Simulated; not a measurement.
{"formula": "Sr3CoRuO6", "space_group": "C2/c", "property": "refractive index and optical absorption", "method": {"name": "r²SCAN+U by independent particles, moved to HSE06's gap, without excitons, local fields, phonons or spin–orbit coupling", "program": "dft", "known_error": "We have no test on magnets, and in our tests on 54 other crystals with direct gaps over 1.2 eV, it missed the refractive index measured below the gap by 3% on average."}, "notes": ["The onsets share the error of HSE06's gap. In our tests on 44 magnetic insulators of 3d metals, HSE06 missed the measured gap, mostly an edge of absorption, by 0.7 eV on average, and was usually too wide.", "The remaining notes are on the crystal's structure and ground state.", "r²SCAN+U can choose the wrong magnetic order, or give one to a crystal that really has none."], "caution": "Some of these results are doubtful; see the notes after them.", "values": {"refractive_index_at_long_wavelengths": 2.1, "electronic_permittivity": 4.41, "refractive_index_at_589_nm": 2.24, "refractive_index_at_589_nm_by_polarisation": {"at 48° from b": 2.13, "at 43° from b": 2.2, "at 34° from a": 2.38}, "birefringence_at_long_wavelengths": 0.141, "birefringence_at_589_nm": 0.245, "abbe_number": null, "onset_of_direct_absorption_at_1_per_μm_eV": 2.26, "onset_above_band_gap_eV": 0.11, "onset_of_direct_absorption_at_10_per_μm_eV": 3.84, "direct_absorption_at_589_nm_per_μm": 0, "efficiency_of_an_ideal_solar_cell_0.5_μm_thick_by_direct_absorption_percent": 15.2}, "structure": {"cell": {"a": 9.112, "b": 9.638, "c": 6.797, "beta": 92.64}, "sites": [["Sr", "4e", 0, 0.1148, 0.25], ["Sr", "8f", 0.1832, 0.4323, 0.3898], ["Co", "4e", 0, 0.7638, 0.25], ["Ru", "4c", 0.25, 0.25, 0], ["O", "8f", 0.0696, 0.3484, 0.0548], ["O", "8f", 0.1223, 0.0869, 0.9082], ["O", "8f", 0.2144, 0.3141, 0.7143]], "relaxed_in": "r²SCAN+U (U = 2.3 eV on Co)", "starting_structure": "a calculated one from the Materials Project"}, "ground_state": {"method": "r²SCAN+U", "program": "dft", "energy_above_hull_meV_per_atom": 0, "magnetic_order": "antiferromagnetic"}, "notes_on_the_results": {"notes": ["Every transition is moved up by 1.45 eV, which makes the least direct gap 2.22 eV, as in HSE06. The band gap in HSE06 is 2.15 eV, and without phonons nothing is absorbed between the two.", "The transition across r²SCAN+U's least direct gap is forbidden or nearly so: its Kane energy 2|p|²/m is under 0.01 eV. No transition at that point up to 3.0 eV higher has a mean Kane energy of 1 eV.", "Some polarisation reaches 1 per μm at 2.24 eV, and each has done so by 2.81 eV. But they don't all reach it at once until 3.80 eV.", "Up to 9 eV, the mean ε₂, smoothed by 0.1 eV, has 6 peaks, of which the lowest in energy and the most prominent are 0.82 at 2.4 eV, 1.9 at 4.8 eV, 5.3 at 7.5 eV and 4.6 at 8.6 eV.", "The mean index doesn't rise from 656 nm to 486, where it is 2.19 and 2.11, so it has no Abbe number.", "Sunlight (AM1.5G) offers 11.5 mA/cm² above the band gap of 2.15 eV, of which a film 500 nm thick on a mirror, with no reflection at its front, absorbs 9.0 by direct transitions. With only the radiative loss of a perfect absorber with that gap, a film's efficiency would be 15.2%. That is as uncertain as the absorption near the edge.", "The shift exceeds the gap that it corrects, so the strength of the absorption near the edge is uncertain. Where that absorption is strong, the index is uncertain too, even at long wavelengths. In a magnet one shift for all transitions is crude, and those within an ion's own shell, which colour many such crystals, are missing.", "HSE06 can hold up moments and open a false gap in a compound of a 4d or 5d metal that is really a metal, as many ruthenates and molybdates are.", "The remaining notes are on the crystal's structure and ground state.", "The crystal's relaxation began in space group P-1 with 22 atoms in the primitive cell, and ended within 0.03 Å of the higher symmetry of space group C2/c.", "The crystal has moments on Ru, which has no U, and in our tests on such compounds the gap in r²SCAN+U was typically a third of HSE06's.", "The ground state leaves out spin–orbit coupling, which is strong on Ru, and can change or remove the moments, and with them the order and any gap."]}, "run_times": {"this_property": ["HSE06 single point with band energies (44 atoms, 18 k-points, bands at 6 k-points, spin-polarised): 1.7 min on 32 vCPUs (AMD EPYC).", "r²SCAN+U single point with independent-particle optics (44 atoms, 64 k-points, 427 bands, k·p interpolation between the k-points, spin-polarised): 5.3 min on 16 vCPUs (AMD EPYC).", "r²SCAN+U single point with independent-particle optics (44 atoms, 64 k-points, 1 k-point for the optics, 156 empty bands, spin-polarised): 3.4 min on 16 vCPUs (AMD EPYC).", "Together these used 3.2 vCPU-hours."]}}